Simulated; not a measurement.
{"film": "amorphous Ga–Zn oxide (Ga:Zn = 2:1)", "defect": "one H in an oxygen vacancy", "method": "Plane-wave PAW DFT in VASP 6.6.1, with the potentials In_d, Ga_d_GW, Zn, O and H, at 450 eV, in a periodic amorphous cell of about 72 metal atoms, made self-consistent at the one k-point (¼, ¼, ¼). Each run begins with a rough one in PBEsol, which in a charged cell gives a BRMIX warning, as it starts from neutral atoms. Every run is a single point at a structure that r²SCAN relaxed in our DFT code, in a cell that a learned potential had quenched. A defect's structure is a minimum from a search about one site. It needn't be the lowest there, nor its charge the stable one. The cell has one defect for about 100 O, and a uniform background cancels any charge. Its O are matched to the perfect film's by the least movement, which also names any vacant site, and a distance from the defect is from the nearest of that site and its H. r²SCAN and LAK are meta-GGAs, and HSE06 is a screened hybrid. A quadrupole coupling, as NMR sees it, is C_Q = eQV_zz/h, where V_zz is the largest principal value in size of the electric field gradient at the nucleus, with the atoms at rest and no spin. η is that tensor's asymmetry, from 0 to 1, and near 1 the sign of C_Q means little. Q is 2.85783 for ²H, −25.58 for ¹⁷O, 772 for ¹¹⁵In, 107 for ⁷¹Ga and 122 for ⁶⁷Zn, in mb (Pyykkö, Mol. Phys. 116, 1328, 2018), the last good to 8%. The cores are frozen, so their polarisation is left out. The atoms described are any H, any hydroxyl's O, the nearest metal to any H on metal and, where electrons are trapped, the nearby metal or pair of metals whose spheres gain most s electrons in r²SCAN. Beside an H, those must also match the metals that hold the electrons in our DFT code. If that leaves no O or no metal, the most changed one is added, which is that within 4 Å whose 1s level the defect moves most, up or down. In, Ga and Zn count as bonded to O within 2.65, 2.35 and 2.5 Å, and to H within 2.45, 2.2 and 2.25, and H to O within 1.3.", "film's_making": "The film is modelled by 8 cubic, periodic and stoichiometric cells of 168 atoms, with no surface and no hydrogen of their own. A learned potential cooled each from a melt, at 10 K/ps from 1,900 to 700 K, at no pressure. r²SCAN relaxed the cells to zero pressure, though a cube keeps a shear stress of about 1 GPa, and aged them: it put a vacancy (neutral, and +2) or a proton at each O, or a hydride beside each metal atom, relaxed, undid that and relaxed again, and kept any form that was over 0.04 eV lower with no O–O or metal–metal bond. A wider search can still find lower ones. A sputtered or ALD film isn't made so, and its structure may differ.", "known_errors": "Against PySCF's r²SCAN with all electrons in 11 small molecules, the gradients at In, Ga and Zn were on average 10 to 12% too small with the usual potentials, and 2 to 4% with semicore ones, which free the next s and p shells. With either they were about 4% too small at O, and 3% too large at H. In four cells of amorphous InGaZnO₄, semicore potentials raised In's by 10%, Ga's by 9% and Zn's by 4%. No value here is corrected for that. In five defects' cells with the usual potentials, a cutoff of 600 eV or four k-points moved an element's in r²SCAN by under 1% on average. No larger cell was tried, and no second code has repeated a film.", "lab_check": "Against seven measured couplings of Zn, Ga and O in crystalline oxides and hydroxides, r²SCAN's median miss was 20%, which misses our bar of 15%, LAK's 20% and HSE06's 18%. r²SCAN's were 20 to 26% too small at three Ga, 43% at the one Zn, and up to 17% too large at three O. With semicore potentials, which we tried afterwards, its median miss was 18%. We found none at In or H, or in a film.", "series": "Quadrupole couplings: single H atoms in oxygen vacancies in amorphous Ga–Zn oxide (Ga:Zn = 2:1)", "cell": {"name": "cell 3, site 167", "atoms_with_no_defect": "Ga48 Zn24 O96", "side_Å": 12.69, "film's_density_g/cm³": 5.08}, "charge": "−1", "hydrogen_is": "H on metal", "metals_about_the_vacant_site_in_the_perfect_film": "Ga3", "atoms_within_4_Å_of_the_defect_or_described_below,_by_their_numbers_in_this_cell,_xyz_in_Å": "the vacant site: 0.27 0.41 0.32; H 167: 0.00 0.00 0.00; Ga 14: -0.57 1.63 0.01; Ga 26: 0.99 -0.71 -1.11; O 74: 0.87 1.67 1.39; O 162: -1.61 1.15 -1.56; O 99: 1.12 -2.42 -0.30; Zn 62: 2.81 0.92 1.04; O 155: -0.39 -1.53 -2.20; Ga 1: 0.48 0.40 3.10; O 133: 2.85 -0.31 -0.47; O 97: 1.21 0.53 -2.55; O 120: 0.26 2.91 -1.10; O 150: -0.55 -1.14 2.83; O 116: 2.17 -0.32 2.64; O 127: -1.87 2.53 0.99; O 126: -3.24 0.24 0.70; Zn 68: -0.18 1.90 -2.73; Zn 61: -0.58 -3.16 -1.22; Ga 45: 1.44 3.40 1.71; Ga 18: -3.28 0.67 -1.11; O 102: 3.08 3.11 0.86; Zn 66: -1.06 1.72 4.18", "about_this_form": ["Its H is bonded as at charge +1, and metals nearby trap the two further electrons. Except in Ga-rich films with no In, such forms nearly always lie over their site's form at +1 in HSE06, even with the Fermi level at the conduction edge."], "nuclei": [{"nucleus": "²H of atom 167", "is": "an H on metal", "neighbours_(and_how_many_O_each_metal_has)": "Ga at 1.64 Å (4 O), Ga at 1.73 Å (4 O); nearest O at 2.33 and 2.53 Å", "C_Q_MHz": {"r²SCAN": 0.081, "LAK": 0.085, "HSE06": 0.084}, "η": {"r²SCAN": 0.28, "LAK": 0.27, "HSE06": 0.29}}, {"nucleus": "¹⁷O of atom 162", "is": "the most changed O within 4 Å", "neighbours_(and_how_many_O_each_metal_has)": "Ga at 1.79 Å (4 O), Ga at 1.95 Å (4 O), Zn at 1.99 Å (4 O)", "from_the_defect_Å": 2.53, "in_the_perfect_film": "Ga at 1.81 Å (4 O), Ga at 1.86 Å (4 O), Zn at 2.09 Å (4 O)", "moved_from_there_Å": 0.26, "in_the_perfect_film_in_r²SCAN": {"C_Q_MHz": 5.85, "η": 0.4}, "C_Q_MHz": {"r²SCAN": 5.97, "LAK": 5.56, "HSE06": 6.11}, "η": {"r²SCAN": 0.51, "LAK": 0.5, "HSE06": 0.53}}, {"nucleus": "⁷¹Ga of atom 26", "is": "the nearest metal to an H on metal", "neighbours": "O at 1.89, 1.91, 1.94 and 2.01 Å; H at 1.64 Å; nearest metal Zn at 2.91 Å", "from_the_defect_Å": 1.64, "in_the_perfect_film": "O at 1.89, 1.89, 1.91, 1.99 and 2.03 Å; nearest metal Zn at 2.97 Å", "moved_from_there_Å": 0.22, "in_the_perfect_film_in_r²SCAN": {"C_Q_MHz": -17.4, "η": 0.54}, "C_Q_MHz": {"r²SCAN": -13.9, "LAK": -14.1, "HSE06": -14.5}, "η": {"r²SCAN": 0.54, "LAK": 0.54, "HSE06": 0.57}}, {"nucleus": "⁶⁷Zn of atom 66", "is": "a metal with a share of the trapped electrons", "neighbours": "O at 1.89, 1.98 and 2.48 Å; nearest metal Ga at 2.30 Å", "from_the_defect_Å": 4.29, "in_the_perfect_film": "O at 1.93, 1.98, 2.02 and 2.11 Å; nearest metal Ga at 3.02 Å", "moved_from_there_Å": 0.42, "s_electrons_gained_in_r²SCAN": 0.19, "in_the_perfect_film_in_r²SCAN": {"C_Q_MHz": 49.4, "η": 0.33}, "C_Q_MHz": {"r²SCAN": 42.2, "LAK": 42.7, "HSE06": -44.4}, "η": {"r²SCAN": 1.0, "LAK": 0.99, "HSE06": 0.94}}, {"nucleus": "⁷¹Ga of atom 1", "is": "a metal with a share of the trapped electrons", "neighbours": "O at 1.88, 1.89, 2.17 and 2.28 Å; nearest metal Zn at 2.30 Å", "from_the_defect_Å": 2.79, "in_the_perfect_film": "O at 1.82, 1.83, 1.85 and 1.86 Å; nearest metal Zn at 2.93 Å", "moved_from_there_Å": 1.04, "s_electrons_gained_in_r²SCAN": 0.12, "in_the_perfect_film_in_r²SCAN": {"C_Q_MHz": 10.9, "η": 0.52}, "C_Q_MHz": {"r²SCAN": 34.8, "LAK": 35.5, "HSE06": 36.2}, "η": {"r²SCAN": 0.93, "LAK": 0.95, "HSE06": 0.95}}], "other_atoms_within_4_Å": {"columns": "the atom (and its neighbours), its distance from the defect in Å, C_Q in MHz in the perfect film in r²SCAN, the same here in r²SCAN, LAK and HSE06, and η here in r²SCAN", "rows": ["Ga 14 (4 O and 1 H, was 4 O) 1.51 10.1 7.2 7.4 7.6 0.47", "O 74 (Ga3Zn, was Ga2Zn) 1.76 5.68 2.76 2.64 2.96 0.84", "O 99 (Ga2Zn) 2.68 5.14 5.13 4.71 5.37 0.76", "Zn 62 (5 O, was 4 O) 2.69 -24.7 -10.2 -10.4 -10.8 0.31", "O 155 (Ga2Zn) 2.71 -5.00 -5.03 -4.75 -5.19 0.83", "O 133 (Ga2Zn) 2.80 5.72 5.37 5.06 5.52 0.56", "O 97 (Ga2Zn) 2.87 5.14 5.19 4.90 5.34 0.05", "O 120 (Ga2Zn) 2.88 4.87 4.51 4.21 4.66 0.52", "O 150 (GaZn2) 3.06 4.82 4.53 4.18 4.61 0.18", "O 116 (Ga2Zn, was Ga2) 3.09 -5.60 -4.03 -3.81 -4.19 0.73", "O 127 (Ga3) 3.09 5.49 5.26 4.92 5.46 0.42", "O 126 (Ga3) 3.32 3.56 3.76 3.41 3.97 0.11", "Zn 68 (4 O) 3.33 24.9 16.4 16.6 16.6 0.84", "Zn 61 (4 O) 3.44 -30.0 -28.9 -29.1 -30.2 0.80", "Ga 45 (4 O) 3.51 8.0 20.5 20.4 21.3 0.37", "Ga 18 (4 O) 3.53 20.9 22.2 22.2 23.1 0.58", "O 102 (Ga2Zn2) 3.94 -4.22 -3.47 -3.21 -3.67 0.47"]}, "run_times": ["r²SCAN ground state, with core levels and field gradients, in VASP, 2 runs (168 atoms): 660 to 686 s each on 16 vCPUs (AMD EPYC, Intel Xeon).", "LAK ground state, with core levels and field gradients, in VASP (168 atoms): 530 s on 16 vCPUs (AMD EPYC).", "HSE06 ground state, with core levels and field gradients, in VASP (168 atoms): 3,093 s on 16 vCPUs (AMD EPYC)."]}